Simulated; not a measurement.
{"formula": "LaIrPdGe2", "space_group": "P4/nmm", "property": "optical response and colour of a metal", "method": {"name": "r²SCAN", "program": "dft", "known_error": "In our tests on 21 metals, its reflectance near 633 nm missed the measured one by 4 percentage points in the median, but by 19 to 28 in copper, TiN and AuAl₂, and in an earlier test by 38 in VN."}, "notes": ["The spectrum is that of independent particles, without local fields or spin–orbit coupling. The free electrons' damping isn't calculated, but taken as 0.1 eV. The transitions between bands are smeared by 0.1 eV, and their lifetimes, which would smooth peaks and dips, are left out.", "A reflectance is a flat surface's at normal incidence, and the colour is that of its mirror reflection in daylight. They and ε are means over polarisations. The film is free-standing and has that mean ε, and the sunlight is AM1.5G. The sphere is far smaller than the wavelength, and a value for a range is a mean over photon energy.", "r²SCAN misplaces the f levels of La, so the transitions from or to them are unreliable.", "The lowest plasmon is taken as the first energy at which ε₁ rises through zero with an ε₂ under 2, or under 5 if that zero is sharp. The strongest peak of energy loss can lie far higher. Over 8 eV ε₁ often grazes zero, so the plasmon can be many eV wide, and another zero could have counted. Its energy hasn't been tested against measurement."], "structure": {"origin_choice": 2, "cell": {"a": 4.267, "c": 10.424}, "sites": [["La", "2c", 0.25, 0.25, 0.252], ["Ir", "2a", 0.75, 0.25, 0], ["Pd", "2c", 0.25, 0.25, 0.6328], ["Ge", "2b", 0.75, 0.25, 0.5], ["Ge", "2c", 0.25, 0.25, 0.8747]], "relaxed_in": "r²SCAN", "starting_structure": "a guess, made by putting other elements into a known structure and scaling its cell"}, "values": {"unscreened_plasma_energy_of_free_electrons_eV": 4.16, "least_unscreened_plasma_energy_over_polarisations_eV": 2.59, "polarisation_of_plasmon_and_onset": "across c", "lowest_plasmon_eV": 13.61, "interband_onset_eV": null, "reflectance_percent": {"450 nm": 44, "550 nm": 46, "633 nm": 50, "650 nm": 51}, "permittivity_at_633_nm": {"ε1": -1.8, "ε2": 15}, "interband_ε2": {"0.5 eV": 42, "0.75 eV": 36, "1 eV": 27, "1.25 eV": 21, "1.5 eV": 20, "2 eV": 14, "3 eV": 11, "5 eV": 9.1}, "plasmonic_quality_−ε1/ε2_at_633_nm": 0.12, "colour_CIELAB": {"L*": 74, "a*": 1, "b*": 3, "C*": 3}, "sunlight_absorbed_by_an_opaque_piece_percent": 46, "daylight_through_a_10_nm_film_percent": 32, "width_of_hyperbolic_range_eV": 0.0, "absorption_of_a_small_sphere_in_water_um2_per_um3": {"400 to 700 nm": 18, "700 to 1350 nm": 6.5}, "mean_interband_ε2_from_800_to_2500_nm": 28}, "ground_state": {"method": "r²SCAN", "program": "dft", "energy_above_hull_meV_per_atom": 9, "magnetic_order": "none"}, "notes_on_the_results": {"notes": ["The free electrons' plasma energy is 4.16 eV (4.8 across c and 2.6 along c). The plasmon is given for light polarised across c, where the crystal conducts best. That polarisation's ε₁ first rises through zero at 1.28 eV, but with an ε₂ of 20 that is too damped to count as a plasmon. The lowest zero that is sharp, or has little loss, is the plasmon at 13.61 eV.", "For light polarised across c, the ε₂ of the transitions between bands is already over 1 at 0.3 eV, the lowest energy that is looked at, so no onset is given. A clear window, in which it stays under 1 just above the plasmon, is looked for only where the plasmon lies under 5 eV.", "At 633 nm, by axis, ε is −3.5 + 19i across c and 1.8 + 8.6i along c. Depending on the polarisation, it reflects 56% across c and 36% along c, a contrast of 20 points.", "The absorption of a small sphere of it in water has no strong, clear peak between 0.5 and 5 eV, but rises to 49 μm² per μm³ by 5 eV. The sphere's plasmon needs ε₁ near −3.5 and a small ε₂.", "From 1.88 eV to 2.95 eV, ε₁ is negative for one polarisation and positive for another, and that is the widest of several such stretches. But to count as hyperbolic it has to be larger in size than ε₂ in both, and no such range is 0.05 eV wide. Within that stretch it comes nearest at 1.96 eV, where ε is −3.5 + 18i across c and 1.8 + 8.6i along c.", "The remaining notes are on the crystal's structure and ground state.", "The crystal lies 9 meV per atom above another structure of this formula, one from OQMD in space group P4/nmm too but with its atoms arranged differently."]}, "run_times": {"this_property": ["r²SCAN single point with independent-particle optics (10 atoms, 294 k-points, 147-point k-mesh for the optics, 176 bands, k·p interpolation between the k-points): 2.0 min on 4 vCPUs (Intel Xeon)."]}}